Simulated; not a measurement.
{"material": "amorphous B₇₅Si₂₅ at 2.494 g/cm³", "family": "covalent amorphous films", "design": {"base": "B", "second": "Si", "second_percent": 25, "third": null, "third_percent": 0, "fourth": null, "fourth_percent": 0, "packing": 104}, "nominal_atomic_percent": {"B": 75.0, "Si": 25.0}, "method": "One cell of this glass, which learned potentials quenched from the melt and DFT then relaxed. One cell's values scatter about the glass's. Springs hindered gas molecules from forming while it was hot, and where there is Si they also hinder any O from bonding to C or H. The density is an input. So fast a quench leaves far more dangling bonds than a real film has, and the composition may really crystallise or unmix. VASP then calculated the cells in r²SCAN+rVV10 at one k-point, without spin. A cell counts as relaxed if no force is over 0.15 eV/Å. A learned potential proposes how the ions follow a strain or a field, and directions in which it slides are pinned. That can leave one cell's modulus a fifth too high. The moduli are Voigt's averages, an upper bound. Neighbours are counted within 0.4 Å of the sum of their covalent radii but not across four-membered rings, and their means are over the atoms other than hydrogen. The mean bond length averages each kind of bond's median, and leaves out bonds to hydrogen. The formation energy is from the elements' crystals and molecules, whose runs had their own cutoff and k-meshes, with no correction. The electrons' responses are plain r²SCAN's. The spectrum is of independent electrons on a finer mesh, with the empty bands raised by HSE06's shift. The index is at 633 nm, from ε∞ in a finite field, with that spectrum's dispersion. A defect's absorption can pull a cell's index below √ε∞.", "check_against_measurements": {"summary": "Against measurements on deposited films, at their measured densities, this method's mean error, and its root-mean-square error in a change, were: Young's modulus 15% high and 31% (9 cases, and 4 with no value); index 31% high and 76% (10 cases, and 7 with no value); dielectric constant κ 4% low and 23% (13 cases, and 1 with no value). Over amorphous materials of all sorts, they were 1% high and 2% for 50 bond lengths, and 1% high and 13% for 53 coordination numbers. The index did no better than predicting no change. No formation energy or thermal conductivity was compared.", "properties": {"Young's modulus": {"bar": "missed, with an error in a change of 31%, against a bar of 22% and 143% for predicting no change", "least_change_taken_as_resolved": "37%"}, "dielectric constant κ": {"bar": "missed, with an error in a change of 23%, against a bar of 15% and 40% for predicting no change", "least_change_taken_as_resolved": "27%"}, "mean bond length": {"bar": "missed, with an error in a change of 2.7% among films, against a bar of 2% and 22% for predicting no change", "least_change_taken_as_resolved": "4%"}, "mean coordination number": {"bar": "missed, with an error in a change of 13% (15% among films), against a bar of 10% and 69% for predicting no change", "least_change_taken_as_resolved": "17%"}}, "failed": {"refractive index": "an error in a change of 76%, against a bar of 3.5% and 18% for predicting no change"}}, "atoms_in_the_cell": {"B": 76, "Si": 25}, "density_g_per_cm3": 2.494, "youngs_modulus_gpa": 236.905, "mean_coordination": 5.644, "mean_bond_length_angstrom": 1.907, "formation_energy_ev_per_atom": 0.262, "pressure_gpa": -0.392, "bulk_modulus_gpa": 147.001, "shear_modulus_gpa": 96.193, "hse06_gap_between_levels_at_gamma_ev": 0.248, "failures": ["It gave no response to a field. Its gap in r²SCAN is under 0.25 eV, which is too narrow for a finite field."], "structure_from_the_learned_potential": {"cubic_cell_side_angstrom": 10.048, "positions_angstrom": {"B": [[9.82, 5.712, 6.974], [7.512, 0.181, 9.689], [8.161, 4.624, 3.313], [8.421, 7.751, 1.037], [5.117, 4.182, 2.565], [9.051, 7.083, 4.567], [8.363, 9.074, 8.526], [0.063, 3.069, 4.717], [0.157, 9.943, 4.784], [0.043, 8.21, 1.308], [3.672, 3.115, 9.618], [3.115, 0.696, 5.458], [0.139, 7.047, 5.877], [5.297, 2.67, 0.077], [4.067, 8.981, 7.541], [2.579, 9.609, 0.09], [6.674, 9.406, 4.901], [8.363, 0.674, 1.306], [5.818, 8.876, 6.581], [9.518, 7.906, 9.606], [8.294, 4.793, 6.38], [3.258, 9.909, 1.661], [0.047, 1.628, 0.67], [6.641, 3.816, 0.164], [0.939, 4.555, 4.507], [8.649, 3.123, 5.678], [9.72, 3.115, 9.693], [8.504, 3.015, 3.871], [3.462, 6.783, 9.777], [2.486, 4.22, 8.921], [4.167, 3.056, 1.47], [7.802, 5.866, 4.582], [5.188, 0.378, 7.365], [1.177, 5.665, 5.804], [4.016, 4.316, 8.018], [8.629, 0.73, 8.339], [0.946, 8.985, 0.133], [0.141, 4.061, 6.246], [5.437, 4.123, 9.001], [6.1, 0.855, 4.232], [6.069, 5.488, 0.081], [8.556, 1.723, 9.802], [3.476, 0.548, 7.15], [6.199, 6.991, 9.256], [4.118, 7.981, 6.084], [0.082, 1.532, 8.912], [4.842, 5.841, 8.985], [6.032, 3.025, 1.654], [5.364, 8.224, 4.957], [7.496, 4.109, 4.829], [2.446, 4.195, 0.718], [2.019, 5.757, 9.676], [8.458, 6.586, 6.213], [6.291, 0.667, 6.041], [9.279, 4.658, 0.124], [0.633, 6.371, 4.274], [9.31, 5.806, 3.389], [3.581, 8.516, 9.139], [3.755, 9.088, 4.663], [4.318, 9.626, 0.216], [8.735, 9.129, 2.103], [8.117, 3.404, 9.573], [3.199, 5.798, 8.382], [4.866, 7.87, 0.018], [4.583, 1.48, 6.013], [2.886, 9.189, 6.252], [2.683, 5.919, 1.251], [7.332, 9.159, 1.098], [9.833, 3.989, 3.229], [6.511, 4.775, 1.645], [1.155, 0.578, 9.888], [5.292, 9.457, 3.774], [3.502, 4.66, 2.169], [7.536, 8.145, 9.657], [0.096, 0.004, 1.448], [4.343, 0.83, 4.267]], "Si": [[3.008, 6.286, 6.501], [1.235, 0.091, 3.004], [5.631, 0.836, 9.329], [5.542, 4.325, 4.571], [5.423, 8.963, 1.802], [7.199, 3.785, 7.843], [2.656, 1.532, 8.708], [0.656, 3.496, 1.425], [1.319, 1.496, 4.875], [3.328, 1.648, 2.734], [0.234, 9.476, 8.281], [8.387, 5.803, 1.515], [4.09, 3.475, 6.082], [4.904, 6.213, 1.788], [5.898, 6.554, 4.077], [0.949, 8.828, 6.221], [7.774, 1.701, 6.815], [2.852, 8.5, 3.029], [7.273, 1.801, 2.784], [7.224, 7.75, 7.476], [1.312, 6.952, 2.406], [2.757, 3.86, 3.977], [8.57, 8.998, 4.121], [0.103, 6.07, 8.996], [0.976, 3.192, 7.927]]}}, "structure_relaxed_by_dft": {"cubic_cell_side_angstrom": 10.048, "positions_angstrom": {"B": [[9.809, 5.698, 6.984], [7.508, 0.203, 9.682], [8.187, 4.589, 3.365], [8.426, 7.758, 1.073], [5.127, 4.143, 2.521], [9.045, 7.067, 4.567], [8.34, 9.071, 8.51], [0.025, 3.026, 4.742], [0.159, 9.927, 4.843], [0.053, 8.217, 1.333], [3.635, 3.094, 9.6], [3.125, 0.654, 5.438], [0.128, 7.01, 5.877], [5.278, 2.663, 0.034], [4.091, 8.963, 7.532], [2.612, 9.604, 0.092], [6.681, 9.408, 4.882], [8.379, 0.691, 1.299], [5.811, 8.869, 6.571], [9.498, 7.903, 9.611], [8.305, 4.782, 6.402], [3.255, 9.892, 1.658], [0.066, 1.619, 0.657], [6.638, 3.771, 0.078], [0.947, 4.481, 4.531], [8.608, 3.114, 5.687], [9.738, 3.131, 9.664], [8.488, 2.984, 3.884], [3.513, 6.764, 9.795], [2.486, 4.25, 8.926], [4.188, 3.061, 1.425], [7.788, 5.886, 4.558], [5.19, 0.38, 7.358], [1.159, 5.628, 5.782], [4.004, 4.363, 7.998], [8.602, 0.743, 8.331], [0.999, 8.97, 0.199], [0.107, 4.038, 6.25], [5.397, 4.137, 8.994], [6.143, 0.788, 4.122], [6.098, 5.488, 10.031], [8.573, 1.725, 9.842], [3.458, 0.493, 7.154], [6.226, 6.989, 9.187], [4.14, 7.943, 6.087], [0.072, 1.498, 8.892], [4.86, 5.857, 8.918], [6.029, 3.024, 1.607], [5.379, 8.197, 4.954], [7.468, 4.099, 4.839], [2.475, 4.187, 0.716], [2.023, 5.786, 9.692], [8.45, 6.568, 6.201], [6.241, 0.71, 5.982], [9.317, 4.659, 0.169], [0.61, 6.326, 4.242], [9.251, 5.791, 3.378], [3.634, 8.517, 9.155], [3.765, 9.059, 4.679], [4.337, 9.655, 0.233], [8.744, 9.152, 2.116], [8.141, 3.395, 9.582], [3.186, 5.836, 8.393], [4.924, 7.844, 0.058], [4.518, 1.471, 6.06], [2.902, 9.152, 6.262], [2.657, 5.914, 1.285], [7.352, 9.155, 1.105], [9.847, 3.961, 3.268], [6.512, 4.833, 1.54], [1.155, 0.532, 9.826], [5.31, 9.422, 3.767], [3.511, 4.668, 2.194], [7.546, 8.127, 9.675], [0.112, 10.046, 1.478], [4.396, 0.881, 4.296]], "Si": [[3.017, 6.256, 6.48], [1.342, 0.277, 2.966], [5.632, 0.846, 9.294], [5.516, 4.276, 4.554], [5.452, 8.969, 1.806], [7.204, 3.793, 7.855], [2.653, 1.506, 8.673], [0.657, 3.526, 1.415], [1.285, 1.475, 4.978], [3.34, 1.772, 2.799], [0.22, 9.444, 8.305], [8.388, 5.795, 1.535], [4.056, 3.464, 6.093], [4.887, 6.291, 1.821], [5.851, 6.51, 4.09], [0.969, 8.764, 6.251], [7.683, 1.734, 6.841], [2.791, 8.544, 3.077], [7.284, 1.797, 2.727], [7.219, 7.756, 7.434], [1.342, 6.974, 2.442], [2.767, 3.883, 4.009], [8.586, 8.981, 4.128], [0.1, 6.063, 9.012], [1.019, 3.167, 7.913]]}}, "run_times": ["melt and quenches on learned NEPs in LAMMPS, and an anneal on PET-MAD-S 1.6, 6 runs (99 to 101 atoms): 3,809 to 3,945 s each on 4 vCPUs (AMD EPYC).", "r²SCAN+rVV10 relaxation in VASP, 6 runs (99 to 101 atoms): 319 to 648 s each on 16 vCPUs (AMD EPYC, Intel Xeon).", "r²SCAN response to a field in VASP, with no result, 3 runs: 23 to 42 s each on 16 vCPUs (AMD EPYC, Intel Xeon).", "r²SCAN+rVV10 elastic constants in VASP, 6 runs (99 to 101 atoms): 458 to 704 s each on 16 vCPUs (AMD EPYC, Intel Xeon).", "HSE06 levels in VASP, 4 runs (99 to 101 atoms): 33 to 59 s each on 16 vCPUs (AMD EPYC, Intel Xeon).", "r²SCAN optical spectrum in VASP, 4 runs (99 to 101 atoms): 170 to 218 s each on 16 vCPUs (AMD EPYC, Intel Xeon).", "r²SCAN response to a field in VASP (101 atoms): 528 s on 16 vCPUs (Intel Xeon).", "r²SCAN+rVV10 force constants in VASP (101 atoms): 276 s on 16 vCPUs (Intel Xeon)."]}